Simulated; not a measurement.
{"formula": "LiCuBr2", "space_group": "I-42d", "property": "effective masses", "method": {"name": "r²SCAN without spin–orbit coupling or phonons, as the bare bands' conductivity masses, averaged over each edge's carriers at 300 K", "program": "The DFT code and BoltzTraP2 26.3.1", "known_error": "We have no test on bands as narrow as its holes', whose masses depend strongly on the functional, and whose real carriers often hop as small polarons, while in our tests the electrons' masses of 12 semiconductors were 8% off HSE06's."}, "notes": ["A carrier's mass is the harmonic mean over directions.", "The distance to the next band is the least at one k-point, among the states within 0.1 eV of the edge.", "The remaining notes are on the crystal's structure and ground state.", "r²SCAN binds monovalent Cu in halides too weakly against divalent Cu and the metal, by 0.3 to 0.5 eV for each Cu atom in our tests against measurement. So it makes the real CuCl, CuBr and CuI unstable, and halides with less Cu too stable.", "r²SCAN puts Cu's and Ag's filled d levels too high, so such a compound's gap is typically 1 to 2 eV too narrow, and can close."], "structure": {"cell": {"a": 5.739, "c": 11.521}, "sites": [["Li", "4a", 0, 0, 0], ["Cu", "4b", 0, 0, 0.5], ["Br", "8d", 0.2601, 0.25, 0.125]], "relaxed_in": "r²SCAN", "starting_structure": "a calculated one from the Alexandria database"}, "values": {"electron_mass_mₑ": 0.34, "electron_density_of_states_mass_mₑ": 0.33, "effective_density_of_conduction_states_at_300_K_per_cm3": 4.8e+18, "conduction_bottom_at": "Γ", "distance_to_the_next_conduction_band_eV": 1.48, "hole_mass_mₑ": 3.5, "hole_masses_by_direction_mₑ": {"in the ab plane": 4.1, "along c": 2.7}, "hole_density_of_states_mass_mₑ": 3.7, "effective_density_of_valence_states_at_300_K_per_cm3": 1.8e+20, "valence_top_at": "Γ", "distance_to_the_next_valence_band_eV": 0.01}, "ground_state": {"method": "r²SCAN", "program": "dft", "energy_above_hull_meV_per_atom": 30, "magnetic_order": "none"}, "run_times": {"this_property": ["r²SCAN single point with band energies, 3 runs (8 atoms, 75 k-points): from 12 s (bands at 30 k-points) to 18 s (bands at 92 k-points) on 4 vCPUs (Intel Xeon), summing to 42 s.", "r²SCAN single point with band energies, 3 runs (8 atoms, 75 k-points): from 10 s (bands at 158 k-points) to 16 s (bands at 320 k-points) on 16 vCPUs (Intel Xeon), summing to 39 s.", "BoltzTraP2, band interpolation and Boltzmann transport (8 atoms, 5 bands, 292 irreducible k-points): 10 s on 4 vCPUs (Intel Xeon).", "Together these used 14 vCPU-minutes."]}}